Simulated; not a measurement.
{"series": "A free film of a compound in the phase monoclinic (P2₁/c) with (111) faces, 5 layers of cations thick, at its crystal's own lattice, with 1 × (H2O taken up) on each face of the cell", "what_changes": "the compound", "about": "These values are gathered from the members' own records, and the series may have further members that aren't given here. A pair of members is compared in the methods that have both. The methods disagree on it if two put it in opposite orders, each by more than any stated margin, and it's otherwise too close to tell if one is within that margin. Signs are counted likewise. A percentage is null where the mean size is within the margin. Agreement between methods doesn't show that they're right.", "quantities": [{"quantity": "the mean surface energy of its two faces, against free H2O at 0 K, in J/m²", "methods_and_checks": ["Single points, in VASP unless another code is named, on r²SCAN+rVV10 structures that the learned potential PET-MAD searched, at 0 K with static nuclei. One-shot HSE06 is HSE06's energy and levels on r²SCAN+rVV10's orbitals, without self-consistency. r²SCAN+rVV10's adsorption energies of water, with no vibrations, against 10 heats measured on oxides' powders: 39% off on average (our mark is 25%), and 10 are too large in size; the changes between them are 59% off (mark 50%), and 26 of 33 go the right way. This missed our marks. r²SCAN+rVV10's adsorption energies of water and ammonia, with no vibrations, against 6 from thermal desorption off single faces of TiO2 and MgO: 24% off on average (our mark is 25%), and 5 are too large in size; the changes between them are 40% off (mark 50%), and 6 of 6 go the right way. This met our marks. r²SCAN+rVV10's surface energies with water, against 7 measured on powders: 62% off on average (our mark is 25%), and 0 are too large in size; the changes between them are 92% off (mark 50%), and 13 of 17 go the right way. This missed our marks. A search with twice the effort, from another seed, found a lower form, by over 0.02 J/m², in 3 of 34 films with an ending or moved ions that keep their phase. The largest gain was 0.09 J/m², or 8% of their mean surface energy. The records give the forms so found, but a film with no such start may have missed as much."], "members": [{"member": "HfO2", "r²SCAN+rVV10": 1.105, "r²SCAN": 0.909, "PBEsol": 0.833, "LDA": 0.939, "one-shot HSE06": 0.836}, {"member": "ZrO2", "r²SCAN+rVV10": 1.004, "r²SCAN": 0.825, "PBEsol": 0.774, "LDA": 0.877, "one-shot HSE06": 0.779}, {"member": "Hf0.5Zr0.5O2", "r²SCAN+rVV10": 1.052, "r²SCAN": 0.865, "PBEsol": 0.802, "LDA": 0.907, "one-shot HSE06": 0.806}], "agreement": {"margin": 0.02, "all methods": {"on_each_member's_sign": {"agree": 3, "disagree": 0}, "on_each_pair's_order": {"agree": 3, "disagree": 0}}, "r²SCAN against r²SCAN+rVV10": {"on_each_member's_sign": {"agree": 3, "disagree": 0}, "on_each_pair's_order": {"agree": 3, "disagree": 0}, "mean_difference": -0.187, "mean_absolute_difference_as_percent_of_the_mean_size": 17.8, "mean_absolute_difference_in_changes_between_members_as_percent_of_their_mean_size": 16.8}, "PBEsol against r²SCAN+rVV10": {"on_each_member's_sign": {"agree": 3, "disagree": 0}, "on_each_pair's_order": {"agree": 3, "disagree": 0}, "mean_difference": -0.251, "mean_absolute_difference_as_percent_of_the_mean_size": 23.8, "mean_absolute_difference_in_changes_between_members_as_percent_of_their_mean_size": 41.6}, "LDA against r²SCAN+rVV10": {"on_each_member's_sign": {"agree": 3, "disagree": 0}, "on_each_pair's_order": {"agree": 3, "disagree": 0}, "mean_difference": -0.146, "mean_absolute_difference_as_percent_of_the_mean_size": 13.9, "mean_absolute_difference_in_changes_between_members_as_percent_of_their_mean_size": 38.6}, "one-shot HSE06 against r²SCAN+rVV10": {"on_each_member's_sign": {"agree": 3, "disagree": 0}, "on_each_pair's_order": {"agree": 3, "disagree": 0}, "mean_difference": -0.247, "mean_absolute_difference_as_percent_of_the_mean_size": 23.4, "mean_absolute_difference_in_changes_between_members_as_percent_of_their_mean_size": 43.6}}}, {"quantity": "the film's energy over the compound's usual crystal, against free H2O at 0 K, in meV per cation", "methods_and_checks": ["Single points, in VASP unless another code is named, on r²SCAN+rVV10 structures that the learned potential PET-MAD searched, at 0 K with static nuclei. One-shot HSE06 is HSE06's energy and levels on r²SCAN+rVV10's orbitals, without self-consistency. r²SCAN+rVV10's adsorption energies of water, with no vibrations, against 10 heats measured on oxides' powders: 39% off on average (our mark is 25%), and 10 are too large in size; the changes between them are 59% off (mark 50%), and 26 of 33 go the right way. This missed our marks. r²SCAN+rVV10's adsorption energies of water and ammonia, with no vibrations, against 6 from thermal desorption off single faces of TiO2 and MgO: 24% off on average (our mark is 25%), and 5 are too large in size; the changes between them are 40% off (mark 50%), and 6 of 6 go the right way. This met our marks. r²SCAN+rVV10's surface energies with water, against 7 measured on powders: 62% off on average (our mark is 25%), and 0 are too large in size; the changes between them are 92% off (mark 50%), and 13 of 17 go the right way. This missed our marks. A search with twice the effort, from another seed, found a lower form, by over 0.02 J/m², in 3 of 34 films with an ending or moved ions that keep their phase. The largest gain was 0.09 J/m², or 8% of their mean surface energy. The records give the forms so found, but a film with no such start may have missed as much."], "members": [{"member": "HfO2", "r²SCAN+rVV10": 335.1, "r²SCAN": 275.6, "PBEsol": 252.7, "LDA": 284.7, "one-shot HSE06": 253.5}, {"member": "ZrO2", "r²SCAN+rVV10": 309.8, "r²SCAN": 254.3, "PBEsol": 238.6, "LDA": 270.4, "one-shot HSE06": 240.1}, {"member": "Hf0.5Zr0.5O2", "r²SCAN+rVV10": 321.8, "r²SCAN": 264.4, "PBEsol": 245.3, "LDA": 277.2, "one-shot HSE06": 246.4}], "agreement": {"margin": 3.0, "all methods": {"on_each_member's_sign": {"agree": 3, "disagree": 0}, "on_each_pair's_order": {"agree": 3, "disagree": 0}}, "r²SCAN against r²SCAN+rVV10": {"on_each_member's_sign": {"agree": 3, "disagree": 0}, "on_each_pair's_order": {"agree": 3, "disagree": 0}, "mean_difference": -57.5, "mean_absolute_difference_as_percent_of_the_mean_size": 17.8, "mean_absolute_difference_in_changes_between_members_as_percent_of_their_mean_size": 15.8}, "PBEsol against r²SCAN+rVV10": {"on_each_member's_sign": {"agree": 3, "disagree": 0}, "on_each_pair's_order": {"agree": 3, "disagree": 0}, "mean_difference": -76.7, "mean_absolute_difference_as_percent_of_the_mean_size": 23.8, "mean_absolute_difference_in_changes_between_members_as_percent_of_their_mean_size": 44.3}, "LDA against r²SCAN+rVV10": {"on_each_member's_sign": {"agree": 3, "disagree": 0}, "on_each_pair's_order": {"agree": 3, "disagree": 0}, "mean_difference": -44.8, "mean_absolute_difference_as_percent_of_the_mean_size": 13.9, "mean_absolute_difference_in_changes_between_members_as_percent_of_their_mean_size": 43.5}, "one-shot HSE06 against r²SCAN+rVV10": {"on_each_member's_sign": {"agree": 3, "disagree": 0}, "on_each_pair's_order": {"agree": 3, "disagree": 0}, "mean_difference": -75.6, "mean_absolute_difference_as_percent_of_the_mean_size": 23.5, "mean_absolute_difference_in_changes_between_members_as_percent_of_their_mean_size": 47.0}}}, {"quantity": "the film's gap, in eV", "methods_and_checks": ["Single points, in VASP unless another code is named, on r²SCAN+rVV10 structures that the learned potential PET-MAD searched, at 0 K with static nuclei. One-shot HSE06 is HSE06's energy and levels on r²SCAN+rVV10's orbitals, without self-consistency. The crystals' ionisation energies in HSE06, one-shot or self-consistent, against 9 from photoemission on oxides and GaN: 7% off on average (our mark is 10%), and 3 are too large in size; the changes between them are 71% off (mark 50%), and 24 of 27 go the right way. This missed our marks. A search with twice the effort, from another seed, found a lower form, by over 0.02 J/m², in 3 of 34 films with an ending or moved ions that keep their phase. The largest gain was 0.09 J/m², or 8% of their mean surface energy. The records give the forms so found, but a film with no such start may have missed as much. With hydrogen on the faces, the levels depend on which of several nearly tied arrangements is lowest. In 33 of our first 94 watered films with several forms, those within 0.1 eV of each other differed by over 0.5 eV in the vacuum's step, and by up to 1.9 eV, or 30% of an ionisation energy. One-shot gaps are wider than self-consistent ones by 10% in TiO2, 32% in CeO2, and within 5% of them in our other compounds that had both."], "members": [{"member": "HfO2", "r²SCAN+rVV10": 4.67, "one-shot HSE06": 5.88}, {"member": "ZrO2", "r²SCAN+rVV10": 4.29, "one-shot HSE06": 5.47}, {"member": "Hf0.5Zr0.5O2", "r²SCAN+rVV10": 4.37, "one-shot HSE06": 5.56}], "agreement": {"margin": 0.05, "one-shot HSE06 against r²SCAN+rVV10": {"on_each_member's_sign": {"agree": 3, "disagree": 0}, "on_each_pair's_order": {"agree": 3, "disagree": 0}, "mean_difference": 1.19, "mean_absolute_difference_as_percent_of_the_mean_size": 26.9, "mean_absolute_difference_in_changes_between_members_as_percent_of_their_mean_size": 7.9}}}, {"quantity": "the crystal's ionisation energy through the film's faces, as their mean, in eV", "methods_and_checks": ["Single points, in VASP unless another code is named, on r²SCAN+rVV10 structures that the learned potential PET-MAD searched, at 0 K with static nuclei. One-shot HSE06 is HSE06's energy and levels on r²SCAN+rVV10's orbitals, without self-consistency. The crystals' ionisation energies in HSE06, one-shot or self-consistent, against 9 from photoemission on oxides and GaN: 7% off on average (our mark is 10%), and 3 are too large in size; the changes between them are 71% off (mark 50%), and 24 of 27 go the right way. This missed our marks. A search with twice the effort, from another seed, found a lower form, by over 0.02 J/m², in 3 of 34 films with an ending or moved ions that keep their phase. The largest gain was 0.09 J/m², or 8% of their mean surface energy. The records give the forms so found, but a film with no such start may have missed as much. With hydrogen on the faces, the levels depend on which of several nearly tied arrangements is lowest. In 33 of our first 94 watered films with several forms, those within 0.1 eV of each other differed by over 0.5 eV in the vacuum's step, and by up to 1.9 eV, or 30% of an ionisation energy. One-shot gaps are wider than self-consistent ones by 10% in TiO2, 32% in CeO2, and within 5% of them in our other compounds that had both."], "members": [{"member": "HfO2", "r²SCAN+rVV10": 7.12, "one-shot HSE06": 7.86}, {"member": "ZrO2", "r²SCAN+rVV10": 7.06, "one-shot HSE06": 7.78}, {"member": "Hf0.5Zr0.5O2", "r²SCAN+rVV10": 7.09, "one-shot HSE06": 7.82}], "agreement": {"margin": 0.05, "one-shot HSE06 against r²SCAN+rVV10": {"on_each_member's_sign": {"agree": 3, "disagree": 0}, "on_each_pair's_order": {"agree": 1, "disagree": 0, "too_close_to_tell": 2}, "mean_difference": 0.73, "mean_absolute_difference_as_percent_of_the_mean_size": 10.3, "mean_absolute_difference_in_changes_between_members_as_percent_of_their_mean_size": null}}}, {"quantity": "the energy of the change from the bare film, against free H2O at 0 K, in eV for each (H2O taken up)", "methods_and_checks": ["Single points, in VASP unless another code is named, on r²SCAN+rVV10 structures that the learned potential PET-MAD searched, at 0 K with static nuclei. One-shot HSE06 is HSE06's energy and levels on r²SCAN+rVV10's orbitals, without self-consistency. r²SCAN+rVV10's adsorption energies of water, with no vibrations, against 10 heats measured on oxides' powders: 39% off on average (our mark is 25%), and 10 are too large in size; the changes between them are 59% off (mark 50%), and 26 of 33 go the right way. This missed our marks. r²SCAN+rVV10's adsorption energies of water and ammonia, with no vibrations, against 6 from thermal desorption off single faces of TiO2 and MgO: 24% off on average (our mark is 25%), and 5 are too large in size; the changes between them are 40% off (mark 50%), and 6 of 6 go the right way. This met our marks. r²SCAN+rVV10's surface energies with water, against 7 measured on powders: 62% off on average (our mark is 25%), and 0 are too large in size; the changes between them are 92% off (mark 50%), and 13 of 17 go the right way. This missed our marks. A search with twice the effort, from another seed, found a lower form, by over 0.02 J/m², in 3 of 34 films with an ending or moved ions that keep their phase. The largest gain was 0.09 J/m², or 8% of their mean surface energy. The records give the forms so found, but a film with no such start may have missed as much."], "members": [{"member": "HfO2", "r²SCAN+rVV10": -1.896, "r²SCAN": -1.754, "PBEsol": -1.723, "LDA": -2.139, "one-shot HSE06": -1.562}, {"member": "ZrO2", "r²SCAN+rVV10": -1.726, "r²SCAN": -1.591, "PBEsol": -1.57, "LDA": -1.981, "one-shot HSE06": -1.43}, {"member": "Hf0.5Zr0.5O2", "r²SCAN+rVV10": -1.807, "r²SCAN": -1.669, "PBEsol": -1.643, "LDA": -2.054, "one-shot HSE06": -1.492}], "agreement": {"margin": 0.03, "all methods": {"on_each_member's_sign": {"agree": 3, "disagree": 0}, "on_each_pair's_order": {"agree": 3, "disagree": 0}}, "r²SCAN against r²SCAN+rVV10": {"on_each_member's_sign": {"agree": 3, "disagree": 0}, "on_each_pair's_order": {"agree": 3, "disagree": 0}, "mean_difference": 0.138, "mean_absolute_difference_as_percent_of_the_mean_size": 7.6, "mean_absolute_difference_in_changes_between_members_as_percent_of_their_mean_size": 4.1}, "PBEsol against r²SCAN+rVV10": {"on_each_member's_sign": {"agree": 3, "disagree": 0}, "on_each_pair's_order": {"agree": 3, "disagree": 0}, "mean_difference": 0.164, "mean_absolute_difference_as_percent_of_the_mean_size": 9.1, "mean_absolute_difference_in_changes_between_members_as_percent_of_their_mean_size": 10.0}, "LDA against r²SCAN+rVV10": {"on_each_member's_sign": {"agree": 3, "disagree": 0}, "on_each_pair's_order": {"agree": 3, "disagree": 0}, "mean_difference": -0.248, "mean_absolute_difference_as_percent_of_the_mean_size": 13.7, "mean_absolute_difference_in_changes_between_members_as_percent_of_their_mean_size": 7.1}, "one-shot HSE06 against r²SCAN+rVV10": {"on_each_member's_sign": {"agree": 3, "disagree": 0}, "on_each_pair's_order": {"agree": 3, "disagree": 0}, "mean_difference": 0.315, "mean_absolute_difference_as_percent_of_the_mean_size": 17.4, "mean_absolute_difference_in_changes_between_members_as_percent_of_their_mean_size": 22.4}}}, {"quantity": "the mean surface stress, in N/m", "methods_and_checks": ["Single points, in VASP unless another code is named, on r²SCAN+rVV10 structures that the learned potential PET-MAD searched, at 0 K with static nuclei. One-shot HSE06 is HSE06's energy and levels on r²SCAN+rVV10's orbitals, without self-consistency. It hasn't been checked against measurements. A search with twice the effort, from another seed, found a lower form, by over 0.02 J/m², in 3 of 34 films with an ending or moved ions that keep their phase. The largest gain was 0.09 J/m², or 8% of their mean surface energy. The records give the forms so found, but a film with no such start may have missed as much."], "members": [{"member": "HfO2", "r²SCAN+rVV10": 2.98}, {"member": "ZrO2", "r²SCAN+rVV10": 2.66}, {"member": "Hf0.5Zr0.5O2", "r²SCAN+rVV10": 2.8}]}]}